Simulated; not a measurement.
{"formula": "C8H2Cu2N12O", "space_group": "C2/c", "property": "band gap", "method": {"name": "HSE06, without phonons or spin–orbit coupling", "program": "dft", "known_error": "In our tests on nine magnetic oxides of copper, HSE06's gap was always wider than the measured one, by 1.4 eV on average."}, "notes": ["The least direct gap is taken within one spin.", "HSE06's band edges were sought on its k-mesh, at points where the ground state's bands lie at or near their edges, and where its own levels pointed to a narrower gap. So a place that symmetry doesn't fix is usually taken from those bands, and is only rough.", "Excitations within a partly filled d shell can absorb light far below this gap.", "Coordinates of k are in the reciprocal axes of the conventional cell.", "The remaining notes are on the crystal's structure and ground state.", "r²SCAN+rVV10 can choose the wrong magnetic order, or give one to a crystal that really has none."], "caution": "The crystal's structure or ground state is in some doubt; see the notes after the results.", "values": {"band_gap_eV": 3.46, "gap_type": "between opposite spins", "valence_top_at": "Γ", "conduction_bottom_at": "near k = (0.76, 0, −0.53)", "least_direct_gap_eV": 3.63, "least_direct_gap_at": "Γ", "sizes_of_the_largest_moments_within_atomic_spheres_μB": {"Cu": 0.79}}, "structure": {"cell": {"a": 21.516, "b": 6.778, "c": 8.756, "beta": 99.92}, "sites": [["Cu", "4a", 0, 0, 0], ["Cu", "4c", 0.25, 0.25, 0], ["C", "8f", 0.0602, 0.3703, 0.1703], ["C", "8f", 0.1306, 0.4531, 0.8487], ["C", "8f", 0.1342, 0.0918, 0.4602], ["C", "8f", 0.2076, 0.1512, 0.3053], ["O", "4e", 0, 0.8665, 0.25], ["N", "8f", 0.0372, 0.2452, 0.0887], ["N", "8f", 0.0784, 0.4786, 0.7552], ["N", "8f", 0.0873, 0.1058, 0.5101], ["N", "8f", 0.1741, 0.4112, 0.9421], ["N", "8f", 0.1882, 0.0641, 0.4193], ["N", "8f", 0.2313, 0.2215, 0.2083], ["H", "8f", 0.0349, 0.2252, 0.7502]], "relaxed_in": "r²SCAN+rVV10", "starting_structure": "a measured one from the Crystallography Open Database"}, "ground_state": {"method": "r²SCAN+rVV10", "program": "dft", "energy_above_hull_meV_per_atom": 391, "band_gap_eV": 1.05, "magnetic_order": "ferromagnetic", "kind_of_order_is_decided_in_this_method": false}, "notes_on_the_results": {"notes": ["The valence top is in the majority spin, and the conduction bottom in the other.", "The remaining notes are on the crystal's structure and ground state.", "The magnetic order is undecided, since the lowest states are too close to rank with confidence.", "The gap depends on the order: in r²SCAN+rVV10 and on the same k-points, another state, with opposed spins and no net moment, has a gap that is 0.18 eV wider."]}, "run_times": {"this_property": ["HSE06 single point with band energies (50 atoms, 15 k-points, bands at 6 k-points, spin-polarised): 59 s on 32 vCPUs (AMD EPYC)."]}}